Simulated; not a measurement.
{"formula": "ZnO", "space_group": "P6_3mc", "property": "relaxed structure and ground state", "method": {"name": "LDA", "program": "dft", "in_general": "The crystal is relaxed with density functional theory in a plane-wave PAW code, using LDA, the local density approximation, with spin. DFT starts from a learned potential's guess (PET-MAD or PET-OMat) where that lies near the starting structure, and from the starting structure too where the guess goes far. A few collinear magnetic orders are tried wherever a moment survives, and the relaxation keeps the starting symmetry unless such an order lowers it. All this is at 0 K, for perfectly ordered crystals, without zero-point energy, spin–orbit coupling, a Hubbard U or long-range dispersion forces.", "caveats": ["Its PAW files were made for PBE, and in tests two programs' LDA formation energies typically differed by 0.01 eV per atom, and by 0.02 in oxides."]}, "structure": {"cell": {"a": 3.187, "c": 5.152}, "sites": [["Zn", "2b", "1/3", "2/3", 0], ["O", "2b", "1/3", "2/3", 0.3784]], "relaxed_in": "LDA", "starting_structure": "a measured one from the Crystallography Open Database", "before_relaxation": {"space_group": "P6_3mc", "cell": {"a": 3.249, "c": 5.206}, "sites": [["Zn", "2b", "1/3", "2/3", 0], ["O", "2b", "1/3", "2/3", 0.379]]}}, "values": {"volume_Å3_per_atom": 11.33, "density_g_per_cm3": 5.96, "formation_energy_eV_per_atom": -1.681, "band_gap_eV": 0.8, "least_direct_gap_eV": 0.8, "magnetic_order": "none"}, "measured": ["Measured at 298 K: a = 3.249 Å and c = 5.206 Å (Schreyer et al., Journal of Applied Crystallography, 2014; COD 2300450). The relaxed volume is 4.8% smaller. In the measured cell, the relaxed fractional coordinates put every atom within 0.01 Å of its measured place."], "notes_on_the_results": {"notes": ["Relaxed ZnO: space group P6_3mc, 4 atoms in the primitive cell, 11.33 Å³ per atom, 5.96 g/cm³", "Neighbours: Zn has 4 O (3 at 1.94 and 1 at 1.95 Å) [ZnO₄ tetrahedron]. O has 4 Zn (3 at 1.94 and 1 at 1.95 Å). The shortest Zn–Zn distance is 3.17 Å.", "Formation energy: −1.681 eV per atom, from hcp Zn (space group P6_3/mmc) and O₂ molecules.", "Magnetism: no moments survive from a start with parallel spins.", "Band gap (LDA): 0.80 eV, direct, at Γ."]}, "run_times": {"this_calculation": ["LDA single point, 3 runs (4 atoms): from 2 s (245 k-points, spin-polarised) to 2 s (1,008 k-points) on 4 vCPUs (Intel Xeon), summing to 6 s.", "LDA relaxation (4 atoms, 486 k-points, 5 steps): 6 s on 4 vCPUs (Intel Xeon).", "LDA single point with band energies, 2 runs (4 atoms, 600 k-points): 2 s (bands at 3 k-points) and 4 s (bands at 222 k-points) on 4 vCPUs (Intel Xeon).", "Together these used 72 vCPU-seconds."]}}